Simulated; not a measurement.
{"formula": "RbFeO2", "space_group": "Pbca", "property": "magnetic ground state among collinear orders", "method": {"name": "r²SCAN+U (U = 2.5 eV on Fe)", "program": "dft", "known_error": "On oxides and halides with a U in our tests, it told rightly whether a magnet has a net moment or is an antiferromagnet in 158 of 184, missed measured ordered moments by 0.3 μB on average, and gave an order to 10 of 11 that really have none. Its competing phases and elements may have used any of our builds. Put on one zero, their energies agreed within 0.13 meV per atom in nine of ten, but about one magnetic run in fifty ended in another state."}, "notes": ["The moments are spins alone, and a site's is that within a sphere whose radius is about 0.4 of its atom's shortest bond.", "A label such as Fe1 counts that element's sites, in the structure's order.", "In our tests on oxides, the gap in r²SCAN with a U missed measured ones by 0.5 eV on average, and was about as often too wide as too narrow."], "caution": "Some of these results are doubtful; see the notes after them.", "structure": {"cell": {"a": 5.713, "b": 11.489, "c": 16.424}, "sites": [["Rb", "8c", 0.1942, 0.2384, 0.1857], ["Rb", "8c", 0.247, 0.0131, 0.5628], ["Fe", "8c", 0.2113, 0.2387, 0.4366], ["Fe", "8c", 0.2448, 0.0062, 0.8116], ["O", "8c", 0.0536, 0.52, 0.2212], ["O", "8c", 0.0854, 0.7123, 0.0191], ["O", "8c", 0.1742, 0.5971, 0.3962], ["O", "8c", 0.1953, 0.1577, 0.8493]], "relaxed_in": "r²SCAN+U (U = 2.5 eV on Fe)", "starting_structure": "a measured one from the Crystallography Open Database"}, "values": {"magnetic_order": "antiferromagnetic", "kind_of_order_is_decided_in_this_method": true, "net_moment_μB_per_formula_unit": 0.0, "site_moments_μB": {"Fe1": [3.67, -3.67], "Fe2": [3.67, -3.67]}, "list_of_orders": [{"order": "the ground state's order (spins opposed in all of the Fe1–Fe2 pairs at 3.50 Å, all of the Fe2–Fe2 pairs at 3.51 Å and all of the Fe1–Fe1 pairs at 3.57 Å)", "energy_meV_per_magnetic_atom": -310}, {"order": "spins opposed in all of the Fe1–Fe2 pairs at 3.50 Å, half of the Fe2–Fe2 pairs at 3.51 Å and all of the Fe1–Fe1 pairs at 3.57 Å", "energy_meV_per_magnetic_atom": -273}, {"order": "spins opposed in none of the Fe1–Fe2 pairs at 3.50 Å, all of the Fe2–Fe2 pairs at 3.51 Å and all of the Fe1–Fe1 pairs at 3.57 Å", "energy_meV_per_magnetic_atom": -238}, {"order": "parallel spins", "energy_meV_per_magnetic_atom": 0}]}, "measured": ["The measured magnetic order is antiferromagnetic, with nearest Fe neighbours antiparallel, at 10 K, by neutron diffraction, on a powder (Sheptyakov et al., Journal of Physics: Condensed Matter, 2010).", "A real order can be non-collinear, or repeat over a longer distance than any of the few arrangements that are calculated."], "ground_state": {"method": "r²SCAN+U", "program": "dft", "energy_above_hull_meV_per_atom": 0}, "notes_on_the_results": {"notes": ["By their coarse meshes of k-points, the list's energies can be several meV off.", "Spins are opposed in all of the Fe1–Fe2 pairs at 3.49 Å and in all of the Fe2–Fe2 pairs at 3.50 Å. The spins form alternating (120) layers, 2.0 Å apart. The pairs that O bridges at over 140° are Fe–O–Fe at 3.54 Å (143°) and 3.58 Å (147°), all opposed.", "This is the lowest state found from 84 collinear starts. The list's distances and energies, per Fe, are from rougher runs with fewer k-points, on the structure relaxed from parallel spins. With the two compared states relaxed and with the full k-points, this state lies 327 meV per Fe below parallel spins. The list leaves out further states, from −237 up."]}}